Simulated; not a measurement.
{"subject": "Diffusion of one Hf adatom on Au(111)", "series": ["Adatoms on Au(111), in which the adatom changes", "Hf adatoms on metals' close-packed faces, in which the substrate's metal changes"], "substrate": "The cell has Au₆₄ and one adatom, in 11.60 × 11.60 Å at 60°, and is 22.6 Å high. It was cut from the fcc crystal (a = 4.101 Å in r²SCAN+rVV10), with close-packed rows along x, and its lowest 32 atoms are held. The clean slab was relaxed in each semilocal method, also from one random shake, which found nothing lower by over 0.02 eV. No other reconstruction was tried, whatever the real face does.", "method": {"r²SCAN+rVV10": "Plane-wave PAW in the DFT code, with a cutoff of 450 eV (the middle of a smooth one), 3 × 3 k-points centred on Γ, Gaussian smearing of 0.15 eV extrapolated to zero, and a dipole correction. Sites and saddles were run without spin, unless a test of each found a lower magnetic state. Each site and saddle is converged to 0.03 eV/Å on DFT's own forces, and each saddle's DFT curvature along its path is negative or nearly zero, unless a doubt says otherwise. Forces had an SCF tolerance of 1e-6 eV an atom, which is looser than the default. Each energy had the default, and the program's search for lower electronic states.", "PBEsol": "Converged in the same way at its own lattice constant (-0.4%), with a cutoff of 420 eV. Its points began at r²SCAN+rVV10's, and it had no search of its own for other sites or paths.", "RPBE": "Converged in the same way at its own lattice constant (+2.4%), with a cutoff of 420 eV. Its points began at r²SCAN+rVV10's, and it had no search of its own for other sites or paths.", "search": "The learned potential PET-MAD-S v1.6.0, corrected to this case's 28 r²SCAN+rVV10 points, proposed the structures. From 6 unlike places it found 2 sites and traced 2 paths between sites, and 4 exchanges with one surface atom, of which DFT followed the lowest if it came within about 0.6 eV of the hops. Every energy here is DFT's, but which sites a saddle joins, and the stability of each point in other directions, rest on that corrected potential.", "left_out": "The energies have no zero-point or thermal part, and no spin–orbit coupling. The cell is neutral, and the surface has no defects but those named."}, "known_errors": ["Against 87 measured barriers on flat faces, mostly of metals, r²SCAN+rVV10's median error is 26% (0.08 eV), more often too high than too low, which misses our mark of 20%. Between cases that share an adatom or a substrate and differ by over 0.1 eV, it has the right order in 169 of 186 pairs, with a mean error of 47% of the mean difference. The measurements have errors too, and those of different laboratories sometimes differ severalfold. On the 67 that all three have, the median errors are 25% in r²SCAN+rVV10, 26% in PBEsol and 19% in RPBE.", "Against 26 measured adsorption energies of metal atoms, nearly all on metals, r²SCAN+rVV10's median error is 26% (0.53 eV; always guessing the measured median gives 15%), and it binds too strongly in 21. That misses our mark of 10%.", "A harder search from other starts, begun on another potential, was made for 24 random cases of this sort. It changed none of 31 barriers by over 0.03 eV, and 2 more had a value in only one of the searches. Rearranged structures are only met by chance, and it met one over 0.1 eV below the usual search's lowest in 1 of those cases. In one its lowest site was 1.6 eV (20%) higher.", "In 15 random cases on flat metals, two more layers with a finer k-mesh and more vacuum changed barriers by a mean of 0.01 eV (2% of their mean size) and at most 0.03 eV, and adsorption energies by a mean of 0.04 eV (1% or less of their mean size) and at most 0.14 eV. In 1 case the larger cell gave no barrier. In one more the two cells' lowest sites were unlike structures, 2.8 eV apart.", "In 11 random cases on flat metals, a wider cell changed barriers by a mean of 0.01 eV (3% of their mean size) and at most 0.07 eV, and adsorption energies by a mean of 0.04 eV (1% of their mean size) and at most 0.11 eV. In one more the two cells' lowest sites were unlike structures, 1.1 eV apart."], "meanings": "An adsorption energy is from the clean slab and the free atom, and is negative where the atom binds. A barrier for hopping is the highest saddle on the lowest route that was found from the adatom's lowest site to a copy of it, less that site's energy. A structure counts as rearranged, and not as a site, if an atom of the slab has left its place, or if the adatom lies over 2 Å below where it would touch the slab from above (by covalent radii). In an exchange the adatom takes a surface atom's place, and that atom becomes the adatom. Its barrier also counts from the lowest site.", "doubts": ["Some of these results are doubtful; see the notes after them."], "energies_eV": {"barrier for hopping, in the easiest direction": {"r²SCAN+rVV10": 0.084, "PBEsol": 0.1, "RPBE": 0.052}, "barrier for exchange with a surface atom": {"r²SCAN+rVV10": 0.23, "PBEsol": 0.344, "RPBE": 0.056}, "adsorption energy": {"r²SCAN+rVV10": -5.037, "PBEsol": -5.529, "RPBE": -4.295}, "energy after an exchange, from the adatom's lowest site": {"r²SCAN+rVV10": -2.527}}, "not_found": ["The adsorption energy in the rearranged structure isn't given in r²SCAN+rVV10, as a structure that it uses has a whole endless row of the surface slid along, which only so small a cell allows."], "agreement_between_methods": ["The barrier for hopping spans 0.048 eV among these 3 methods, or 61% of their mean size.", "The adsorption energy spans 1.234 eV among these 3 methods, or 25% of their mean size.", "Of the easiest hop and exchange, the easiest hop is lower in r²SCAN+rVV10 and PBEsol, while the two lie within 0.02 eV in RPBE.", "They agree on the sign of each energy that more than one of them gives."], "rates_per_second": {"about": "At 25, 100, 250 and 400 °C, for crossing one copy of that saddle from the site that its barrier counts from, by transition-state theory with no tunnelling or recrossing. Every method takes r²SCAN+rVV10's prefactors, which treat the adatom alone, on a held slab, as a quantum harmonic oscillator. The prefactors haven't been checked against measurements, and an error of 0.1 eV in a barrier changes a rate 49-fold at 25 °C and 5.6-fold at 400 °C.", "hopping, in the easiest direction": {"prefactor": "2.8e12, 2.8e12, 2.8e12, 2.8e12 (from vibrations of 3.2, 3.2 and 4.1 THz at the site, and 3.5 and 4.2 THz across the saddle)", "note": "The barrier is under 3 kT from 25 °C in RPBE, and from 100 °C in r²SCAN+rVV10, and from 250 °C in PBEsol. The motion is then no longer by separate hops, and the rate is only a scale.", "r²SCAN+rVV10": "1.1e11, 2.0e11, 4.3e11, 6.5e11", "PBEsol": "5.7e10, 1.2e11, 3.0e11, 4.9e11", "RPBE": "3.7e11, 5.5e11, 8.7e11, 1.1e12", "fastest_over_slowest": "6.5, 4.4, 2.9, 2.3"}, "exchange with a surface atom": {"prefactor": "2.8e12, 2.8e12, 2.8e12, 2.8e12 (assumed to be that for hopping in the easiest direction, so these rates may be tenfold off or more)", "note": "The barrier is under 3 kT from 25 °C in RPBE. The motion is then no longer by separate hops, and the rate is only a scale.", "r²SCAN+rVV10": "3.6e8, 2.2e9, 1.7e10, 5.3e10", "PBEsol": "4.3e6, 6.3e7, 1.3e9, 7.4e9", "RPBE": "3.1e11, 4.9e11, 8.0e11, 1.1e12", "fastest_over_slowest": "7.4e4, 7.8e3, 5.9e2, 1.4e2"}}, "routes_in_r²SCAN+rVV10": {"barrier for hopping, in the easiest direction": "Routes of this height span the whole plane. On the corrected potential one of them has 2 moves, of 1.7 and 1.7 Å, and advances by (1.4, -2.5) Å.", "barrier for exchange with a surface atom": "On the corrected potential the Au atom that is pushed out ends 3.2 Å from where the adatom was."}, "sites_and_saddles_in_r²SCAN+rVV10": {"lowest site": {"place": "an hcp hollow (above an atom of the second layer)", "nearest_neighbours_A": "3 Au at 2.52", "height_over_the_clean_slab's_outermost_atom_A": 1.64, "most_displaced_atom_of_the_slab": "Au, by 0.29 Å", "adatom's_Bader_charge_e": 1.6, "adatom's_Hirshfeld_moment_muB": 0.0, "change_in_the_work_function_eV": -0.95, "atoms_around_the_adatom_A": "Hf 0.00 0.00 0.00; Au 1.70 0.98 -1.59; Au -1.70 0.97 -1.59; Au 0.00 -1.97 -1.59; Au 0.00 3.31 -1.61; Au 2.87 -1.67 -1.61; Au -2.88 -1.67 -1.61; Au 0.00 -0.01 -3.92"}, "saddle of the hop": {"energy_over_the_lowest_site_eV": 0.084, "place": "0.3 Å from a bridge", "nearest_neighbours_A": "2 Au at 2.51, 1 Au at 2.65, 1 Au at 2.98", "height_over_the_clean_slab's_outermost_atom_A": 1.67, "most_displaced_atom_of_the_slab": "Au, by 0.34 Å", "adatom's_Bader_charge_e": 1.61, "adatom's_Hirshfeld_moment_muB": 0.0, "change_in_the_work_function_eV": -0.98, "adatom's_rough_share_of_the_motion_along_the_path": 0.55, "atoms_around_the_adatom_A": "Hf 0.00 0.00 0.00; Au 0.59 1.72 -1.73; Au -1.20 -1.37 -1.73; Au 1.96 -1.13 -1.38; Au -2.27 1.31 -1.43; Au 0.50 -3.65 -1.65; Au 3.42 1.39 -1.65; Au -0.98 0.56 -4.01"}, "saddle of the exchange": {"energy_over_the_lowest_site_eV": 0.23, "nearest_neighbours_A": "1 Au at 2.49, 1 Au at 2.52, 1 Au at 2.53", "height_over_the_clean_slab's_outermost_atom_A": 1.53, "most_displaced_atom_of_the_slab": "Au, by 1.57 Å, with its neighbours 1 Hf at 2.49 Å", "adatom's_Bader_charge_e": 1.75, "adatom's_Hirshfeld_moment_muB": 0.0, "change_in_the_work_function_eV": -0.75, "adatom's_rough_share_of_the_motion_along_the_path": 0.31, "atoms_around_the_adatom_A": "Hf 0.00 0.00 0.00; Au -0.04 -2.48 -0.22; Au 1.65 1.08 -1.57; Au -1.70 1.05 -1.54; Au 2.60 -1.56 -1.38; Au -2.72 -1.57 -1.41; Au -0.04 3.44 -1.52; Au -0.03 0.06 -3.79"}, "end of the exchange": {"energy_over_the_lowest_site_eV": -2.527, "nearest_neighbours_A": "1 Au at 2.64, 2 Au at 2.81, 1 Au at 2.84, 2 Au at 2.85, 2 Au at 2.88, 2 Au at 3.02", "height_over_the_clean_slab's_outermost_atom_A": -0.04, "most_displaced_atom_of_the_slab": "Au, by 2.58 Å, with its neighbours 1 Hf at 2.64, 2 Au at 2.75 Å", "place": "in the place of the atom that it pushed out", "adatom's_Bader_charge_e": 1.99, "adatom's_Hirshfeld_moment_muB": 0.0, "change_in_the_work_function_eV": -0.25, "atoms_around_the_adatom_A": "Hf 0.00 0.00 0.00; Au 0.00 -1.62 2.09; Au -1.43 2.41 0.14; Au 1.43 2.41 0.14; Au 0.00 1.62 -2.33; Au -1.43 -0.88 -2.30; Au 1.43 -0.89 -2.30; Au 2.87 -0.04 0.10; Au -2.87 -0.04 0.10; Au -1.53 -2.61 0.03; Au 1.53 -2.61 0.03; Au 2.90 1.62 -2.34; Au -2.90 1.62 -2.34; Au 0.00 -3.41 -2.33"}, "other site 1": {"energy_over_the_lowest_site_eV": 0.036, "place": "an fcc hollow (above no atom of the second layer)", "nearest_neighbours_A": "3 Au at 2.53", "height_over_the_clean_slab's_outermost_atom_A": 1.69, "most_displaced_atom_of_the_slab": "Au, by 0.31 Å", "adatom's_Bader_charge_e": 1.6, "adatom's_Hirshfeld_moment_muB": 0.0, "change_in_the_work_function_eV": -0.99, "atoms_around_the_adatom_A": "Hf 0.00 0.00 0.00; Au 1.69 -0.98 -1.60; Au -1.70 -0.98 -1.59; Au 0.00 1.96 -1.60; Au 2.87 1.66 -1.65; Au 0.00 -3.32 -1.65; Au -2.88 1.66 -1.65"}, "rearranged structure": {"energy_over_the_lowest_site_eV": -1.859, "nearest_neighbours_A": "2 Au at 2.80, 1 Au at 2.81, 1 Au at 2.82, 1 Au at 2.83, 1 Au at 2.84, 1 Au at 2.85, 2 Au at 2.87", "height_over_the_clean_slab's_outermost_atom_A": -0.09, "most_displaced_atom_of_the_slab": "Au, by 2.68 Å, with its neighbours 1 Au at 2.68, 1 Au at 2.69, 1 Au at 2.71 Å", "adatom's_Bader_charge_e": 1.96, "adatom's_Hirshfeld_moment_muB": 0.0, "change_in_the_work_function_eV": -0.21, "atoms_around_the_adatom_A": "Hf 0.00 0.00 0.00; Au -2.79 -0.03 0.24; Au 1.41 0.85 -2.27; Au -0.02 -1.65 -2.27; Au -1.50 0.84 -2.24; Au 2.82 0.00 0.22; Au 1.41 -2.45 0.22; Au 1.41 2.47 0.22; Au -1.43 -2.48 0.21; Au -1.40 2.50 0.20; Au 2.88 -1.67 -2.28; Au -2.93 -1.66 -2.26; Au -0.02 3.36 -2.29"}}, "clean_surface": {"work_function_eV": {"r²SCAN+rVV10": 5.18, "PBEsol": 5.23, "RPBE": 4.95}, "top_layer's_d_band_centre_from_the_Fermi_level_eV": {"r²SCAN+rVV10": {"Au": -3.71}}}, "free_atom": {"moment_muB": {"r²SCAN+rVV10": 2.0, "PBEsol": 2.0, "RPBE": 2.0}}, "notes_on_the_results": {"doubts": ["The search met a structure in which the atom has gone beneath the surface, or displaced or reacted with its atoms, and which is 1.86 eV lower in r²SCAN+rVV10. So any barriers are those of a metastable adatom, and the barrier to that structure, which wasn't calculated, may be lower."]}, "run_times": ["r²SCAN+rVV10 relaxation of a bulk metal in the DFT code (1 atoms): 8 s on 8 vCPUs (AMD EPYC).", "r²SCAN+rVV10 relaxation of a clean slab (64 atoms): 400 s on 16 vCPUs (AMD EPYC).", "search for sites and paths on the learned potential PET-MAD-S v1.6.0 (65 atoms): 206 s on 8 vCPUs (AMD EPYC).", "r²SCAN+rVV10 single points that steer the search in the DFT code, 7 runs (65 atoms): 11 to 19 s each on one H100.", "search for sites and paths on the learned potential PET-MAD-S v1.6.0, corrected to the DFT points so far, 5 runs (65 atoms): 175 to 271 s each on 8 vCPUs (AMD EPYC, Intel Xeon).", "r²SCAN+rVV10 points that settle a minimum, and its search for lower states, in the DFT code, 4 runs (65 atoms): 38 to 55 s each on one H100.", "r²SCAN+rVV10 points that settle a saddle, and its search for lower states, in the DFT code, 3 runs (65 atoms): 45 to 96 s each on one H100.", "r²SCAN+rVV10 single point of a clean slab, with the search for lower states, in the DFT code (64 atoms): 299 s on 16 vCPUs (AMD EPYC).", "r²SCAN+rVV10 states of a free atom in the DFT code (1 atoms): 61 s on 8 vCPUs (AMD EPYC).", "r²SCAN+rVV10 single points for the adatom's vibrations in the DFT code, 2 runs (65 atoms): 21 to 27 s each on one H100.", "PBEsol relaxation of a bulk metal in the DFT code (1 atoms): 7 s on 8 vCPUs (AMD EPYC).", "PBEsol relaxation of a clean slab, 2 runs (64 atoms): 18 to 185 s each on 16 vCPUs (AMD EPYC).", "PBEsol single point of a clean slab, with the search for lower states, in the DFT code (64 atoms): 193 s on 16 vCPUs (AMD EPYC).", "PBEsol states of a free atom in the DFT code (1 atoms): 22 s on 8 vCPUs (AMD EPYC).", "PBEsol points that settle a minimum, and its search for lower states, in the DFT code, 2 runs (65 atoms): 29 to 37 s each on one H100.", "PBEsol points that settle a saddle, and its search for lower states, in the DFT code, 2 runs (65 atoms): 36 to 60 s each on one H100.", "RPBE relaxation of a bulk metal in the DFT code (1 atoms): 7 s on 8 vCPUs (AMD EPYC).", "RPBE relaxation of a clean slab, 2 runs (64 atoms): 19 to 195 s each on 16 vCPUs (AMD EPYC).", "RPBE single point of a clean slab, with the search for lower states, in the DFT code (64 atoms): 187 s on 16 vCPUs (AMD EPYC).", "RPBE states of a free atom in the DFT code (1 atoms): 27 s on 8 vCPUs (AMD EPYC).", "RPBE points that settle a minimum, and its search for lower states, in the DFT code, 2 runs (65 atoms): 34 to 51 s each on one H100.", "RPBE points that settle a saddle, and its search for lower states, in the DFT code, 2 runs (65 atoms): 41 to 46 s each on one H100."]}